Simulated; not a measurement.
{"formula": "CoAu2Sn6", "space_group": "P2_1/c", "property": "magnetic ground state among collinear orders", "method": {"name": "r²SCAN", "program": "dft", "known_error": "On metals of V to Ni other than oxides and halides in our tests, it told rightly whether a magnet has a net moment or is an antiferromagnet in 82 of 96, made strong magnets' net moments 14% too large on average, and gave moments to 13 of 22 that have no magnetic order. Its competing phases and elements may have used any of our builds. Put on one zero, their energies agreed within 0.13 meV per atom in nine of ten, but about one magnetic run in fifty ended in another state."}, "notes": ["The moments are spins alone, and a site's is that within a sphere whose radius is about 0.4 of its atom's shortest bond.", "The values with spin–orbit coupling rest on a further run, with no atom moved and the spins started along c. All the others leave it out.", "r²SCAN puts the magnetic metals Cr, Fe and Co too low in energy beside many of their compounds, so one that has been made can seem unstable, most of all where that element is among its competing phases. r²SCAN puts grey tin, the reference for Sn, about 0.1 eV per atom too far below white tin, the metal (against the real difference in Mehl et al., arXiv:2010.07168). So a metal's formation energy can be about 0.1 eV too high for each Sn atom, as our fit to measured intermetallics also finds, with a wide scatter. That changes its energy above the hull only where elemental Sn is a competing phase.", "Plain r²SCAN's moments in the antiferromagnetic metals that we tested were about right where the measured ones are large, but 1 to 2 μB too high where those are about 2 μB or less. Plain r²SCAN also gives moments, small or large, to many metals that have no magnetic order."], "caution": "Some of these results are doubtful; see the notes after them.", "values": {"magnetic_order": "antiferromagnetic", "kind_of_order_is_decided_in_this_method": false, "net_moment_μB_per_formula_unit": 0.0, "site_moments_μB": {"Co": [0.97, -0.97, 0.91, -0.91]}, "with_spin_orbit": {"sizes_of_spin_moments_μB": {"Co": 0.96}}, "without_it_on_the_same_k_points": {"sizes_of_spin_moments_μB": {"Co": 0.96}}, "list_of_orders": [{"order": "the ground state's order (spins opposed in half of the Co–Co pairs at 6.44 Å, half at 6.56 Å, all at 6.63 Å and none at 7.21 Å)", "energy_meV_per_magnetic_atom": -5.0}, {"order": "spins opposed in all of the Co–Co pairs at 6.44 Å, all at 6.56 Å, none at 6.63 Å and none at 7.21 Å", "energy_meV_per_magnetic_atom": -4.2}, {"order": "spins opposed in half of the Co–Co pairs at 6.44 Å, half at 6.56 Å, none at 6.63 Å and none at 7.21 Å", "energy_meV_per_magnetic_atom": -3.7}, {"order": "spins opposed in none of the Co–Co pairs at 6.44 Å, all at 6.56 Å, none at 6.63 Å and all at 7.21 Å", "energy_meV_per_magnetic_atom": -1.6}, {"order": "parallel spins", "energy_meV_per_magnetic_atom": 0}]}, "structure": {"cell": {"a": 7.23, "b": 6.637, "c": 11.009, "beta": 129.38}, "sites": [["Co", "2a", 0, 0, 0], ["Au", "4e", 0.2336, 0.1716, 0.744], ["Sn", "4e", 0.0959, 0.1639, 0.43], ["Sn", "4e", 0.2826, 0.6426, 0.4512], ["Sn", "4e", 0.3873, 0.5639, 0.7833]], "relaxed_in": "r²SCAN", "starting_structure": "a calculated one from the Alexandria database"}, "ground_state": {"method": "r²SCAN", "program": "dft", "energy_above_hull_meV_per_atom": 118}, "notes_on_the_results": {"notes": ["By their coarse meshes of k-points, the list's energies can be several meV off.", "The magnetic order is undecided, since the lowest states are too close to rank with confidence. One of them has a net moment of 0.7 μB per formula unit, and the values are for another. Spins are opposed in half of the Co–Co pairs at 6.43 Å and in half at 6.56 Å. The spins form alternating (011) layers, 5.2 Å apart.", "This is the lowest state found from nine collinear starts. The list's distances and energies, per Co, are from rougher runs with fewer k-points, on the structure relaxed from parallel spins. With the two compared states relaxed and with the full k-points, this state lies 3.0 meV per Co below parallel spins. The list leaves out further states, from −1.5 up."]}}